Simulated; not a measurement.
{"material": "amorphous B₀.₆Ba₀.₄O₁.₃ on GaN", "family": "amorphous insulators on GaN and silicon carbide", "design": {"channel": "GaN", "host": "B", "guest": "Ba", "share": 0.4, "nitrogen": 0}, "what": "one periodic stack of amorphous B₀.₆Ba₀.₄O₁.₃ and GaN(0001), with two interfaces", "formula": "Ba20Ga120B30H18N120O74", "method": "Quenched from the melt with the learned potential PET-MAD, and partly relaxed in r²SCAN with the channel's inner planes held. The barriers use this stack's line-up, HSE06 edges for the channel, and dielectric-dependent PBE0 edges for the vibrating glass. The channel is two mirrored halves, whose backs are capped with hydrogen and face each other across a gap.", "check_against_measurements": {"summary": "Barriers for holes were compared with 18 photoemission values from three groups, mostly of simple oxides on GaN. A change of insulator within one group's values was 0.63 eV off, against 1.03 eV for predicting no change, but among the metal oxides alone it was hardly better than predicting no change. Barriers for electrons failed the same check (1.6 eV off, no better than no change), and oxynitrides, the interface's own dipole and the other properties are unchecked.", "properties": {"barrier for holes": {"bar": "missed, with an error in a change of 0.63 eV, where 0.5 was allowed and predicting no change gives 1.03", "least_change_taken_as_resolved": "0.65 eV"}}, "failed": {"barrier for electrons": "an error in a change of 1.63 eV, against a bar of 0.50 and 1.60 for predicting no change"}}, "known_limit": "Against 12 measured cases on GaN and SiC, ten of this method's conduction edges were within about 0.8 eV, as often high as low. MgO's was about 3 eV too low, and that of an oxide of Al and Ti 1.5 eV too high. So a change in the barrier for electrons between insulators was no better than predicting none.", "caveats": ["By our own rule, a cell is partly crystallised if its cations' strongest Bragg peak is over half a perfect crystal's. Glassy ones have 0.15 to 0.4 of it, and some lie between.", "The hybrid's gaps of these glasses can miss those of real films by about 2 eV either way. Silica's is 9.9 eV against a measured 8.9 (Afanas'ev and Stesmans, 2000), and MgO's barriers on GaN are 2.3 eV for holes and 0.1 for electrons, against a measured 1.2 and 2.8 (Supardan and colleagues, 2019)."], "quench_ps": 13.8, "partly_crystallised": false, "strongest_bragg_peak_of_the_cations": 0.2, "barriers_ev": {"electrons": 2.439, "holes": 1.341}, "r2scan_gap_at_one_k_point_ev": 2.219, "largest_force_left_ev_angstrom": 0.119, "structure_from_learned_potential": {"lattice_angstrom": [[9.567, 5.524, 0.0], [-9.567, 5.524, 0.0], [0.0, 0.0, 50.734]], "sites_fractional": [["Ga", 0.0008, 0.5023, 0.5529], ["Ga", 0.1582, 0.8338, 0.5545], ["Ga", 0.9955, 0.001, 0.5518], ["Ga", 0.1649, 0.335, 0.5537], ["Ga", 0.3303, 0.666, 0.5526], ["Ga", 0.3334, 0.1729, 0.5533], ["Ga", 0.4981, 0.4966, 0.5526], ["Ga", 0.6679, 0.8389, 0.5512], ["Ga", 0.498, 0.0029, 0.5526], ["Ga", 0.6637, 0.3268, 0.5534], ["Ga", 0.8357, 0.6686, 0.5532], ["Ga", 0.8327, 0.1689, 0.5511], ["N", 0.1652, 0.6716, 0.5404], ["N", 0.3273, 0.001, 0.5418], ["N", 0.1643, 0.1687, 0.541], ["N", 0.3338, 0.5003, 0.5401], ["N", 0.4964, 0.8337, 0.5411], ["N", 0.5021, 0.3328, 0.5399], ["N", 0.6657, 0.6671, 0.5417], ["N", 0.8325, 0.0026, 0.538], ["N", 0.6652, 0.1645, 0.5392], ["N", 0.8306, 0.4973, 0.5416], ["N", 0.9969, 0.836, 0.5397], ["N", 0.9994, 0.3353, 0.5399], ["Ga", 0.1664, 0.6677, 0.502], ["Ga", 0.3317, 0.9998, 0.5025], ["Ga", 0.1664, 0.1673, 0.5021], ["Ga", 0.3333, 0.4998, 0.5019], ["Ga", 0.4992, 0.8333, 0.5019], ["Ga", 0.5005, 0.333, 0.5017], ["Ga", 0.6667, 0.6665, 0.5022], ["Ga", 0.8337, 0.0006, 0.5007], ["Ga", 0.6667, 0.1665, 0.5013], ["Ga", 0.8329, 0.4992, 0.5024], ["Ga", 0.0, 0.8338, 0.5017], ["Ga", 0.0003, 0.3337, 0.5017], ["N", 0.0, 0.5, 0.4892], ["N", 0.1667, 0.8333, 0.4892], ["N", 0.0, 0.0, 0.4892], ["N", 0.1667, 0.3333, 0.4892], ["N", 0.3333, 0.6667, 0.4892], ["N", 0.3333, 0.1667, 0.4892], ["N", 0.5, 0.5, 0.4892], ["N", 0.6667, 0.8333, 0.4892], ["N", 0.5, 0.0, 0.4892], ["N", 0.6667, 0.3333, 0.4892], ["N", 0.8333, 0.6667, 0.4892], ["N", 0.8333, 0.1667, 0.4892], ["Ga", 0.0, 0.5, 0.4507], ["Ga", 0.1667, 0.8333, 0.4507], ["Ga", 0.0, 0.0, 0.4507], ["Ga", 0.1667, 0.3333, 0.4507], ["Ga", 0.3333, 0.6667, 0.4507], ["Ga", 0.3333, 0.1667, 0.4507], ["Ga", 0.5, 0.5, 0.4507], ["Ga", 0.6667, 0.8333, 0.4507], ["Ga", 0.5, 0.0, 0.4507], ["Ga", 0.6667, 0.3333, 0.4507], ["Ga", 0.8333, 0.6667, 0.4507], ["Ga", 0.8333, 0.1667, 0.4507], ["N", 0.1667, 0.6667, 0.438], ["N", 0.3333, 1.0, 0.438], ["N", 0.1667, 0.1667, 0.438], ["N", 0.3333, 0.5, 0.438], ["N", 0.5, 0.8333, 0.438], ["N", 0.5, 0.3333, 0.438], ["N", 0.6667, 0.6667, 0.438], ["N", 0.8333, 1.0, 0.438], ["N", 0.6667, 0.1667, 0.438], ["N", 0.8333, 0.5, 0.438], ["N", 0.0, 0.8333, 0.438], ["N", 1.0, 0.3333, 0.438], ["Ga", 0.1667, 0.6667, 0.3995], ["Ga", 0.3333, 1.0, 0.3995], ["Ga", 0.1667, 0.1667, 0.3995], ["Ga", 0.3333, 0.5, 0.3995], ["Ga", 0.5, 0.8333, 0.3995], ["Ga", 0.5, 0.3333, 0.3995], ["Ga", 0.6667, 0.6667, 0.3995], ["Ga", 0.8333, 1.0, 0.3995], ["Ga", 0.6667, 0.1667, 0.3995], ["Ga", 0.8333, 0.5, 0.3995], ["Ga", 0.0, 0.8333, 0.3995], ["Ga", 1.0, 0.3333, 0.3995], ["N", 0.0, 0.5, 0.3868], ["N", 0.1667, 0.8333, 0.3868], ["N", 0.0, 0.0, 0.3868], ["N", 0.1667, 0.3333, 0.3868], ["N", 0.3333, 0.6667, 0.3868], ["N", 0.3333, 0.1667, 0.3868], ["N", 0.5, 0.5, 0.3868], ["N", 0.6667, 0.8333, 0.3868], ["N", 0.5, 0.0, 0.3868], ["N", 0.6667, 0.3333, 0.3868], ["N", 0.8333, 0.6667, 0.3868], ["N", 0.8333, 0.1667, 0.3868], ["Ga", 0.0, 0.5, 0.3483], ["Ga", 0.1667, 0.8333, 0.3483], ["Ga", 0.0, 0.0, 0.3483], ["Ga", 0.1667, 0.3333, 0.3483], ["Ga", 0.3333, 0.6667, 0.3483], ["Ga", 0.3333, 0.1667, 0.3483], ["Ga", 0.5, 0.5, 0.3483], ["Ga", 0.6667, 0.8333, 0.3483], ["Ga", 0.5, 0.0, 0.3483], ["Ga", 0.6667, 0.3333, 0.3483], ["Ga", 0.8333, 0.6667, 0.3483], ["Ga", 0.8333, 0.1667, 0.3483], ["N", 0.1667, 0.6667, 0.3356], ["N", 0.3333, 1.0, 0.3356], ["N", 0.1667, 0.1667, 0.3356], ["N", 0.3333, 0.5, 0.3356], ["N", 0.5, 0.8333, 0.3356], ["N", 0.5, 0.3333, 0.3356], ["N", 0.6667, 0.6667, 0.3356], ["N", 0.8333, 1.0, 0.3356], ["N", 0.6667, 0.1667, 0.3356], ["N", 0.8333, 0.5, 0.3356], ["N", 0.0, 0.8333, 0.3356], ["N", 1.0, 0.3333, 0.3356], ["H", 0.3333, 1.0, 0.3155], ["H", 0.1667, 0.1667, 0.3155], ["H", 0.3333, 0.5, 0.3155], ["H", 0.5, 0.8333, 0.3155], ["H", 0.6667, 0.6667, 0.3155], ["H", 0.6667, 0.1667, 0.3155], ["H", 0.8333, 0.5, 0.3155], ["H", 0.0, 0.8333, 0.3155], ["H", 1.0, 0.3333, 0.3155], ["Ga", 0.003, 0.4998, 0.0004], ["Ga", 0.1675, 0.836, 0.9993], ["Ga", 0.0025, 0.004, 0.0008], ["Ga", 0.1671, 0.3337, 0.0007], ["Ga", 0.3275, 0.6647, 0.0003], ["Ga", 0.3313, 0.1667, 0.0009], ["Ga", 0.5013, 0.4975, 0.9998], ["Ga", 0.6651, 0.8342, 0.9999], ["Ga", 0.4925, 0.9984, 0.9998], ["Ga", 0.6634, 0.3362, 0.9987], ["Ga", 0.8359, 0.6726, 0.9966], ["Ga", 0.8259, 0.1598, 0.0003], ["N", 0.1644, 0.6684, 0.0131], ["N", 0.3304, 0.0011, 0.0134], ["N", 0.1663, 0.1687, 0.0144], ["N", 0.3348, 0.5008, 0.0122], ["N", 0.4961, 0.8321, 0.012], ["N", 0.4986, 0.3319, 0.0131], ["N", 0.667, 0.6681, 0.0116], ["N", 0.8325, 0.998, 0.0128], ["N", 0.6618, 0.1674, 0.0115], ["N", 0.8342, 0.5017, 0.0108], ["N", 0.0016, 0.8361, 0.0119], ["N", 0.9955, 0.3281, 0.012], ["Ga", 0.1665, 0.6674, 0.0513], ["Ga", 0.3327, 0.0001, 0.0513], ["Ga", 0.1668, 0.1668, 0.0519], ["Ga", 0.334, 0.5, 0.051], ["Ga", 0.4995, 0.8332, 0.0508], ["Ga", 0.4999, 0.3329, 0.0512], ["Ga", 0.6675, 0.667, 0.0504], ["Ga", 0.8336, 0.9996, 0.0513], ["Ga", 0.6657, 0.1672, 0.0506], ["Ga", 0.8333, 0.5007, 0.0501], ["Ga", 0.0002, 0.8334, 0.0505], ["Ga", 0.9995, 0.3324, 0.051], ["N", 0.0, 0.5, 0.0638], ["N", 0.1667, 0.8333, 0.0638], ["N", 0.0, 0.0, 0.0638], ["N", 0.1667, 0.3333, 0.0638], ["N", 0.3333, 0.6667, 0.0638], ["N", 0.3333, 0.1667, 0.0638], ["N", 0.5, 0.5, 0.0638], ["N", 0.6667, 0.8333, 0.0638], ["N", 0.5, 0.0, 0.0638], ["N", 0.6667, 0.3333, 0.0638], ["N", 0.8333, 0.6667, 0.0638], ["N", 0.8333, 0.1667, 0.0638], ["Ga", 0.0, 0.5, 0.1024], ["Ga", 0.1667, 0.8333, 0.1024], ["Ga", 0.0, 0.0, 0.1024], ["Ga", 0.1667, 0.3333, 0.1024], ["Ga", 0.3333, 0.6667, 0.1024], ["Ga", 0.3333, 0.1667, 0.1024], ["Ga", 0.5, 0.5, 0.1024], ["Ga", 0.6667, 0.8333, 0.1024], ["Ga", 0.5, 0.0, 0.1024], ["Ga", 0.6667, 0.3333, 0.1024], ["Ga", 0.8333, 0.6667, 0.1024], ["Ga", 0.8333, 0.1667, 0.1024], ["N", 0.1667, 0.6667, 0.115], ["N", 0.3333, 1.0, 0.115], ["N", 0.1667, 0.1667, 0.115], ["N", 0.3333, 0.5, 0.115], ["N", 0.5, 0.8333, 0.115], ["N", 0.5, 0.3333, 0.115], ["N", 0.6667, 0.6667, 0.115], ["N", 0.8333, 1.0, 0.115], ["N", 0.6667, 0.1667, 0.115], ["N", 0.8333, 0.5, 0.115], ["N", 0.0, 0.8333, 0.115], ["N", 1.0, 0.3333, 0.115], ["Ga", 0.1667, 0.6667, 0.1536], ["Ga", 0.3333, 1.0, 0.1536], ["Ga", 0.1667, 0.1667, 0.1536], ["Ga", 0.3333, 0.5, 0.1536], ["Ga", 0.5, 0.8333, 0.1536], ["Ga", 0.5, 0.3333, 0.1536], ["Ga", 0.6667, 0.6667, 0.1536], ["Ga", 0.8333, 1.0, 0.1536], ["Ga", 0.6667, 0.1667, 0.1536], ["Ga", 0.8333, 0.5, 0.1536], ["Ga", 0.0, 0.8333, 0.1536], ["Ga", 1.0, 0.3333, 0.1536], ["N", 0.0, 0.5, 0.1662], ["N", 0.1667, 0.8333, 0.1662], ["N", 0.0, 0.0, 0.1662], ["N", 0.1667, 0.3333, 0.1662], ["N", 0.3333, 0.6667, 0.1662], ["N", 0.3333, 0.1667, 0.1662], ["N", 0.5, 0.5, 0.1662], ["N", 0.6667, 0.8333, 0.1662], ["N", 0.5, 0.0, 0.1662], ["N", 0.6667, 0.3333, 0.1662], ["N", 0.8333, 0.6667, 0.1662], ["N", 0.8333, 0.1667, 0.1662], ["Ga", 0.0, 0.5, 0.2048], ["Ga", 0.1667, 0.8333, 0.2048], ["Ga", 0.0, 0.0, 0.2048], ["Ga", 0.1667, 0.3333, 0.2048], ["Ga", 0.3333, 0.6667, 0.2048], ["Ga", 0.3333, 0.1667, 0.2048], ["Ga", 0.5, 0.5, 0.2048], ["Ga", 0.6667, 0.8333, 0.2048], ["Ga", 0.5, 0.0, 0.2048], ["Ga", 0.6667, 0.3333, 0.2048], ["Ga", 0.8333, 0.6667, 0.2048], ["Ga", 0.8333, 0.1667, 0.2048], ["N", 0.1667, 0.6667, 0.2174], ["N", 0.3333, 1.0, 0.2174], ["N", 0.1667, 0.1667, 0.2174], ["N", 0.3333, 0.5, 0.2174], ["N", 0.5, 0.8333, 0.2174], ["N", 0.5, 0.3333, 0.2174], ["N", 0.6667, 0.6667, 0.2174], ["N", 0.8333, 1.0, 0.2174], ["N", 0.6667, 0.1667, 0.2174], ["N", 0.8333, 0.5, 0.2174], ["N", 0.0, 0.8333, 0.2174], ["N", 1.0, 0.3333, 0.2174], ["H", 0.3333, 1.0, 0.2375], ["H", 0.1667, 0.1667, 0.2375], ["H", 0.3333, 0.5, 0.2375], ["H", 0.5, 0.8333, 0.2375], ["H", 0.6667, 0.6667, 0.2375], ["H", 0.6667, 0.1667, 0.2375], ["H", 0.8333, 0.5, 0.2375], ["H", 0.0, 0.8333, 0.2375], ["H", 1.0, 0.3333, 0.2375], ["O", 0.8906, 0.3397, 0.8495], ["O", 0.1964, 0.8474, 0.9629], ["O", 0.9751, 0.7979, 0.6283], ["O", 0.7061, 0.891, 0.5867], ["Ba", 0.7834, 0.0562, 0.8382], ["O", 0.0784, 0.7152, 0.8555], ["Ba", 0.5448, 0.5327, 0.7607], ["B", 0.0575, 0.5782, 0.6634], ["O", 0.1322, 0.8048, 0.9], ["O", 0.3121, 0.1784, 0.8261], ["O", 0.6919, 0.9996, 0.925], ["O", 0.6549, 0.2804, 0.589], ["O", 0.0392, 0.4891, 0.9646], ["O", 0.5666, 0.5149, 0.6583], ["B", 0.5885, 0.4298, 0.95], ["O", 0.1898, 0.7908, 0.7796], ["B", 0.4132, 0.3464, 0.6011], ["Ba", 0.8734, 0.4164, 0.7269], ["O", 0.5898, 0.1487, 0.6282], ["O", 0.0545, 0.2217, 0.6614], ["O", 0.7456, 0.1701, 0.7937], ["O", 0.8998, 0.6851, 0.8869], ["O", 0.168, 0.1815, 0.9063], ["B", 0.7058, 0.9895, 0.9524], ["Ba", 0.8912, 0.5413, 0.9311], ["O", 0.3802, 0.6382, 0.7802], ["O", 0.8585, 0.6993, 0.9617], ["B", 0.5088, 0.7498, 0.863], ["B", 0.8096, 0.3433, 0.87], ["Ba", 0.7739, 0.4177, 0.8108], ["Ba", 0.4092, 0.8563, 0.7458], ["O", 0.908, 0.2023, 0.701], ["O", 0.1197, 0.8334, 0.5905], ["B", 0.8331, 0.0143, 0.5886], ["O", 0.3348, 0.2195, 0.5886], ["O", 0.5229, 0.4888, 0.9637], ["B", 0.9809, 0.2085, 0.6815], ["O", 0.1644, 0.5269, 0.9249], ["O", 0.2938, 0.6327, 0.5888], ["B", 0.6168, 0.8198, 0.671], ["Ba", 0.8415, 0.6857, 0.6807], ["O", 0.8348, 0.0335, 0.8882], ["O", 0.3463, 0.9912, 0.8804], ["O", 0.2923, 0.4181, 0.7304], ["O", 0.2932, 0.6338, 0.9643], ["O", 0.3469, 0.4103, 0.8863], ["O", 0.5741, 0.8128, 0.698], ["O", 0.1267, 0.7139, 0.6751], ["B", 0.081, 0.6733, 0.7768], ["O", 0.9571, 0.0108, 0.5879], ["O", 0.4542, 0.9848, 0.9641], ["O", 0.6384, 0.1499, 0.7384], ["O", 0.4025, 0.3417, 0.6285], ["Ba", 0.8177, 0.0739, 0.7523], ["O", 0.1797, 0.3061, 0.9643], ["B", 0.1679, 0.5514, 0.9512], ["Ba", 0.8884, 0.3363, 0.6278], ["Ba", 0.1432, 0.5274, 0.8693], ["Ba", 0.9643, 0.8842, 0.926], ["O", 0.272, 0.6315, 0.8242], ["O", 0.8646, 0.6797, 0.5889], ["Ba", 0.3173, 0.8149, 0.6291], ["B", 0.274, 0.9092, 0.9002], ["O", 0.412, 0.7203, 0.8793], ["O", 0.2923, 0.1661, 0.965], ["O", 0.5193, 0.1171, 0.7791], ["B", 0.6195, 0.7588, 0.7191], ["Ba", 0.4656, 0.6369, 0.9292], ["Ba", 0.2901, 0.928, 0.8304], ["O", 0.782, 0.1183, 0.9644], ["O", 0.0424, 0.5024, 0.5887], ["O", 0.6448, 0.3488, 0.7594], ["O", 0.9204, 0.4892, 0.6694], ["O", 0.7676, 0.6778, 0.7933], ["O", 0.6603, 0.8623, 0.9636], ["O", 0.8449, 0.9343, 0.7959], ["O", 0.6372, 0.6481, 0.7146], ["O", 0.6067, 0.772, 0.8475], ["O", 0.3411, 0.9321, 0.9246], ["B", 0.033, 0.7354, 0.8786], ["O", 0.6491, 0.3575, 0.9621], ["B", 0.3261, 0.9183, 0.952], ["Ba", 0.6414, 0.5533, 0.8734], ["O", 0.9738, 0.554, 0.7751], ["B", 0.1246, 0.6955, 0.7036], ["B", 0.8067, 0.8058, 0.7949], ["O", 0.4973, 0.4716, 0.5889], ["B", 0.4162, 0.2979, 0.8237], ["O", 0.4973, 0.026, 0.5885], ["B", 0.1757, 0.1786, 0.9638], ["B", 0.5795, 0.1508, 0.6006], ["B", 0.508, 0.3871, 0.6486], ["B", 0.7404, 0.9378, 0.9047], ["O", 0.5424, 0.2885, 0.6564], ["O", 0.1348, 0.5467, 0.6467], ["O", 0.5428, 0.0026, 0.8174], ["B", 0.603, 0.2104, 0.7579], ["O", 0.2287, 0.6773, 0.7135], ["O", 0.0529, 0.3325, 0.7497], ["Ba", 0.9738, 0.244, 0.9265], ["O", 0.6256, 0.814, 0.7434], ["Ba", 0.5644, 0.1784, 0.9116], ["Ba", 0.3421, 0.5553, 0.6815], ["Ba", 0.1426, 0.0784, 0.6288], ["B", 0.2615, 0.2935, 0.8963], ["B", 0.4876, 0.1594, 0.6437], ["O", 0.5226, 0.4185, 0.8205], ["O", 0.8357, 0.1401, 0.5878], ["B", 0.9865, 0.7693, 0.6029], ["O", 0.851, 0.3436, 0.896], ["O", 0.17, 0.3803, 0.5894], ["B", 0.603, 0.0933, 0.7974], ["O", 0.688, 0.3456, 0.865], ["O", 0.356, 0.0579, 0.6445], ["O", 0.6013, 0.4423, 0.9232], ["O", 0.748, 0.8519, 0.6649], ["O", 0.0134, 0.6847, 0.7166], ["B", 0.1738, 0.3783, 0.7406], ["Ba", 0.671, 0.704, 0.621], ["B", 0.1701, 0.5048, 0.5905], ["O", 0.0406, 0.0598, 0.9646], ["O", 0.7017, 0.8016, 0.9064], ["O", 0.5099, 0.7762, 0.6529], ["B", 0.327, 0.6349, 0.8023]]}, "structure_after_r2scan": {"lattice_angstrom": [[9.567, 5.524, 0.0], [-9.567, 5.524, 0.0], [0.0, 0.0, 50.734]], "sites_fractional": [["Ga", 0.0022, 0.5015, 0.5534], ["Ga", 0.1616, 0.8336, 0.5545], ["Ga", 0.9972, 0.9999, 0.5521], ["Ga", 0.1665, 0.3352, 0.5542], ["Ga", 0.3317, 0.6654, 0.5527], ["Ga", 0.3347, 0.1726, 0.5533], ["Ga", 0.4997, 0.4957, 0.5532], ["Ga", 0.6681, 0.8365, 0.5519], ["Ga", 0.5002, 0.003, 0.5527], ["Ga", 0.6657, 0.3265, 0.5536], ["Ga", 0.8389, 0.6682, 0.5535], ["Ga", 0.834, 0.1671, 0.5515], ["N", 0.1665, 0.6707, 0.5404], ["N", 0.33, 0.0015, 0.5417], ["N", 0.1652, 0.1684, 0.5412], ["N", 0.3355, 0.4996, 0.5403], ["N", 0.4982, 0.8334, 0.5413], ["N", 0.5038, 0.3326, 0.54], ["N", 0.6678, 0.6662, 0.542], ["N", 0.8331, 0.0005, 0.5384], ["N", 0.6675, 0.1644, 0.5393], ["N", 0.8324, 0.4968, 0.5417], ["N", 0.9995, 0.8359, 0.5398], ["N", 0.0005, 0.3342, 0.5402], ["Ga", 0.1664, 0.6676, 0.5021], ["Ga", 0.3321, 0.9999, 0.5026], ["Ga", 0.1664, 0.1674, 0.5023], ["Ga", 0.3335, 0.4996, 0.502], ["Ga", 0.4995, 0.8333, 0.5021], ["Ga", 0.5008, 0.3332, 0.5018], ["Ga", 0.667, 0.6663, 0.5025], ["Ga", 0.8337, 0.0004, 0.5009], ["Ga", 0.667, 0.1666, 0.5015], ["Ga", 0.8332, 0.4991, 0.5025], ["Ga", 0.0003, 0.8338, 0.5018], ["Ga", 0.0004, 0.3336, 0.5019], ["N", 0.0, 0.5, 0.4892], ["N", 0.1667, 0.8333, 0.4892], ["N", 0.0, 0.0, 0.4892], ["N", 0.1667, 0.3333, 0.4892], ["N", 0.3333, 0.6667, 0.4892], ["N", 0.3333, 0.1667, 0.4892], ["N", 0.5, 0.5, 0.4892], ["N", 0.6667, 0.8333, 0.4892], ["N", 0.5, 0.0, 0.4892], ["N", 0.6667, 0.3333, 0.4892], ["N", 0.8333, 0.6667, 0.4892], ["N", 0.8333, 0.1667, 0.4892], ["Ga", 0.0, 0.5, 0.4507], ["Ga", 0.1667, 0.8333, 0.4507], ["Ga", 0.0, 0.0, 0.4507], ["Ga", 0.1667, 0.3333, 0.4507], ["Ga", 0.3333, 0.6667, 0.4507], ["Ga", 0.3333, 0.1667, 0.4507], ["Ga", 0.5, 0.5, 0.4507], ["Ga", 0.6667, 0.8333, 0.4507], ["Ga", 0.5, 0.0, 0.4507], ["Ga", 0.6667, 0.3333, 0.4507], ["Ga", 0.8333, 0.6667, 0.4507], ["Ga", 0.8333, 0.1667, 0.4507], ["N", 0.1667, 0.6667, 0.438], ["N", 0.3333, 1.0, 0.438], ["N", 0.1667, 0.1667, 0.438], ["N", 0.3333, 0.5, 0.438], ["N", 0.5, 0.8333, 0.438], ["N", 0.5, 0.3333, 0.438], ["N", 0.6667, 0.6667, 0.438], ["N", 0.8333, 1.0, 0.438], ["N", 0.6667, 0.1667, 0.438], ["N", 0.8333, 0.5, 0.438], ["N", 0.0, 0.8333, 0.438], ["N", 1.0, 0.3333, 0.438], ["Ga", 0.1667, 0.6667, 0.3995], ["Ga", 0.3333, 1.0, 0.3995], ["Ga", 0.1667, 0.1667, 0.3995], ["Ga", 0.3333, 0.5, 0.3995], ["Ga", 0.5, 0.8333, 0.3995], ["Ga", 0.5, 0.3333, 0.3995], ["Ga", 0.6667, 0.6667, 0.3995], ["Ga", 0.8333, 1.0, 0.3995], ["Ga", 0.6667, 0.1667, 0.3995], ["Ga", 0.8333, 0.5, 0.3995], ["Ga", 0.0, 0.8333, 0.3995], ["Ga", 1.0, 0.3333, 0.3995], ["N", 0.0, 0.5, 0.3868], ["N", 0.1667, 0.8333, 0.3868], ["N", 0.0, 0.0, 0.3868], ["N", 0.1667, 0.3333, 0.3868], ["N", 0.3333, 0.6667, 0.3868], ["N", 0.3333, 0.1667, 0.3868], ["N", 0.5, 0.5, 0.3868], ["N", 0.6667, 0.8333, 0.3868], ["N", 0.5, 0.0, 0.3868], ["N", 0.6667, 0.3333, 0.3868], ["N", 0.8333, 0.6667, 0.3868], ["N", 0.8333, 0.1667, 0.3868], ["Ga", 0.0, 0.5, 0.3483], ["Ga", 0.1667, 0.8333, 0.3483], ["Ga", 0.0, 0.0, 0.3483], ["Ga", 0.1667, 0.3333, 0.3483], ["Ga", 0.3333, 0.6667, 0.3483], ["Ga", 0.3333, 0.1667, 0.3483], ["Ga", 0.5, 0.5, 0.3483], ["Ga", 0.6667, 0.8333, 0.3483], ["Ga", 0.5, 0.0, 0.3483], ["Ga", 0.6667, 0.3333, 0.3483], ["Ga", 0.8333, 0.6667, 0.3483], ["Ga", 0.8333, 0.1667, 0.3483], ["N", 0.1667, 0.6667, 0.3356], ["N", 0.3333, 1.0, 0.3356], ["N", 0.1667, 0.1667, 0.3356], ["N", 0.3333, 0.5, 0.3356], ["N", 0.5, 0.8333, 0.3356], ["N", 0.5, 0.3333, 0.3356], ["N", 0.6667, 0.6667, 0.3356], ["N", 0.8333, 1.0, 0.3356], ["N", 0.6667, 0.1667, 0.3356], ["N", 0.8333, 0.5, 0.3356], ["N", 0.0, 0.8333, 0.3356], ["N", 1.0, 0.3333, 0.3356], ["H", 0.3333, 1.0, 0.3155], ["H", 0.1667, 0.1667, 0.3155], ["H", 0.3333, 0.5, 0.3155], ["H", 0.5, 0.8333, 0.3155], ["H", 0.6667, 0.6667, 0.3155], ["H", 0.6667, 0.1667, 0.3155], ["H", 0.8333, 0.5, 0.3155], ["H", 0.0, 0.8333, 0.3155], ["H", 1.0, 0.3333, 0.3155], ["Ga", 0.0046, 0.5002, 1.0], ["Ga", 0.1686, 0.8355, 0.9994], ["Ga", 0.0035, 0.0037, 0.0006], ["Ga", 0.1688, 0.333, 0.0009], ["Ga", 0.3288, 0.6643, 0.0004], ["Ga", 0.333, 0.1661, 0.0013], ["Ga", 0.503, 0.4975, 0.0001], ["Ga", 0.6662, 0.8335, 0.0007], ["Ga", 0.494, 0.9977, 0.0001], ["Ga", 0.6648, 0.3363, 0.999], ["Ga", 0.8383, 0.6726, 0.9961], ["Ga", 0.8266, 0.1592, 0.0001], ["N", 0.1656, 0.668, 0.0131], ["N", 0.3319, 0.0005, 0.0135], ["N", 0.1675, 0.1679, 0.0145], ["N", 0.3362, 0.5005, 0.0123], ["N", 0.497, 0.8317, 0.0124], ["N", 0.4998, 0.3317, 0.0133], ["N", 0.6693, 0.6676, 0.0117], ["N", 0.8344, 0.9984, 0.013], ["N", 0.6631, 0.167, 0.0116], ["N", 0.836, 0.5015, 0.0108], ["N", 0.0032, 0.8366, 0.0119], ["N", 0.9969, 0.3281, 0.0118], ["Ga", 0.1665, 0.6673, 0.0513], ["Ga", 0.3328, 0.9999, 0.0514], ["Ga", 0.1667, 0.1666, 0.0519], ["Ga", 0.3342, 0.5001, 0.051], ["Ga", 0.4994, 0.8331, 0.051], ["Ga", 0.5, 0.3329, 0.0513], ["Ga", 0.668, 0.667, 0.0504], ["Ga", 0.834, 0.9998, 0.0513], ["Ga", 0.6658, 0.1672, 0.0506], ["Ga", 0.8338, 0.5009, 0.05], ["Ga", 0.0003, 0.8334, 0.0504], ["Ga", 0.9995, 0.3324, 0.0508], ["N", 0.0, 0.5, 0.0638], ["N", 0.1667, 0.8333, 0.0638], ["N", 0.0, 0.0, 0.0638], ["N", 0.1667, 0.3333, 0.0638], ["N", 0.3333, 0.6667, 0.0638], ["N", 0.3333, 0.1667, 0.0638], ["N", 0.5, 0.5, 0.0638], ["N", 0.6667, 0.8333, 0.0638], ["N", 0.5, 0.0, 0.0638], ["N", 0.6667, 0.3333, 0.0638], ["N", 0.8333, 0.6667, 0.0638], ["N", 0.8333, 0.1667, 0.0638], ["Ga", 0.0, 0.5, 0.1024], ["Ga", 0.1667, 0.8333, 0.1024], ["Ga", 0.0, 0.0, 0.1024], ["Ga", 0.1667, 0.3333, 0.1024], ["Ga", 0.3333, 0.6667, 0.1024], ["Ga", 0.3333, 0.1667, 0.1024], ["Ga", 0.5, 0.5, 0.1024], ["Ga", 0.6667, 0.8333, 0.1024], ["Ga", 0.5, 0.0, 0.1024], ["Ga", 0.6667, 0.3333, 0.1024], ["Ga", 0.8333, 0.6667, 0.1024], ["Ga", 0.8333, 0.1667, 0.1024], ["N", 0.1667, 0.6667, 0.115], ["N", 0.3333, 1.0, 0.115], ["N", 0.1667, 0.1667, 0.115], ["N", 0.3333, 0.5, 0.115], ["N", 0.5, 0.8333, 0.115], ["N", 0.5, 0.3333, 0.115], ["N", 0.6667, 0.6667, 0.115], ["N", 0.8333, 1.0, 0.115], ["N", 0.6667, 0.1667, 0.115], ["N", 0.8333, 0.5, 0.115], ["N", 0.0, 0.8333, 0.115], ["N", 1.0, 0.3333, 0.115], ["Ga", 0.1667, 0.6667, 0.1536], ["Ga", 0.3333, 1.0, 0.1536], ["Ga", 0.1667, 0.1667, 0.1536], ["Ga", 0.3333, 0.5, 0.1536], ["Ga", 0.5, 0.8333, 0.1536], ["Ga", 0.5, 0.3333, 0.1536], ["Ga", 0.6667, 0.6667, 0.1536], ["Ga", 0.8333, 1.0, 0.1536], ["Ga", 0.6667, 0.1667, 0.1536], ["Ga", 0.8333, 0.5, 0.1536], ["Ga", 0.0, 0.8333, 0.1536], ["Ga", 1.0, 0.3333, 0.1536], ["N", 0.0, 0.5, 0.1662], ["N", 0.1667, 0.8333, 0.1662], ["N", 0.0, 0.0, 0.1662], ["N", 0.1667, 0.3333, 0.1662], ["N", 0.3333, 0.6667, 0.1662], ["N", 0.3333, 0.1667, 0.1662], ["N", 0.5, 0.5, 0.1662], ["N", 0.6667, 0.8333, 0.1662], ["N", 0.5, 0.0, 0.1662], ["N", 0.6667, 0.3333, 0.1662], ["N", 0.8333, 0.6667, 0.1662], ["N", 0.8333, 0.1667, 0.1662], ["Ga", 0.0, 0.5, 0.2048], ["Ga", 0.1667, 0.8333, 0.2048], ["Ga", 0.0, 0.0, 0.2048], ["Ga", 0.1667, 0.3333, 0.2048], ["Ga", 0.3333, 0.6667, 0.2048], ["Ga", 0.3333, 0.1667, 0.2048], ["Ga", 0.5, 0.5, 0.2048], ["Ga", 0.6667, 0.8333, 0.2048], ["Ga", 0.5, 0.0, 0.2048], ["Ga", 0.6667, 0.3333, 0.2048], ["Ga", 0.8333, 0.6667, 0.2048], ["Ga", 0.8333, 0.1667, 0.2048], ["N", 0.1667, 0.6667, 0.2174], ["N", 0.3333, 1.0, 0.2174], ["N", 0.1667, 0.1667, 0.2174], ["N", 0.3333, 0.5, 0.2174], ["N", 0.5, 0.8333, 0.2174], ["N", 0.5, 0.3333, 0.2174], ["N", 0.6667, 0.6667, 0.2174], ["N", 0.8333, 1.0, 0.2174], ["N", 0.6667, 0.1667, 0.2174], ["N", 0.8333, 0.5, 0.2174], ["N", 0.0, 0.8333, 0.2174], ["N", 1.0, 0.3333, 0.2174], ["H", 0.3333, 1.0, 0.2375], ["H", 0.1667, 0.1667, 0.2375], ["H", 0.3333, 0.5, 0.2375], ["H", 0.5, 0.8333, 0.2375], ["H", 0.6667, 0.6667, 0.2375], ["H", 0.6667, 0.1667, 0.2375], ["H", 0.8333, 0.5, 0.2375], ["H", 0.0, 0.8333, 0.2375], ["H", 1.0, 0.3333, 0.2375], ["O", 0.9315, 0.3381, 0.86], ["O", 0.1994, 0.844, 0.9631], ["O", 0.988, 0.7832, 0.6291], ["O", 0.7072, 0.8826, 0.5878], ["Ba", 0.8413, 0.0667, 0.8445], ["O", 0.0926, 0.7033, 0.8523], ["Ba", 0.6229, 0.5529, 0.7653], ["B", 0.1047, 0.5642, 0.6634], ["O", 0.1473, 0.7726, 0.8978], ["O", 0.3664, 0.1836, 0.8255], ["O", 0.7041, 0.988, 0.925], ["O", 0.6591, 0.2807, 0.5893], ["O", 0.0431, 0.4926, 0.9641], ["O", 0.5693, 0.5082, 0.6597], ["B", 0.5903, 0.4288, 0.9503], ["O", 0.2676, 0.8162, 0.7807], ["B", 0.4187, 0.344, 0.6014], ["Ba", 0.9477, 0.4324, 0.7323], ["O", 0.6009, 0.1474, 0.6283], ["O", 0.0267, 0.1898, 0.6589], ["O", 0.8143, 0.1856, 0.8006], ["O", 0.9198, 0.6921, 0.8839], ["O", 0.2002, 0.1904, 0.9088], ["B", 0.7128, 0.9846, 0.9525], ["Ba", 0.8915, 0.5375, 0.9295], ["O", 0.4631, 0.6688, 0.7841], ["O", 0.8675, 0.6966, 0.9614], ["B", 0.5458, 0.7703, 0.8637], ["B", 0.8274, 0.3389, 0.8755], ["Ba", 0.8515, 0.4477, 0.8168], ["Ba", 0.4887, 0.8789, 0.7476], ["O", 0.9847, 0.2068, 0.7074], ["O", 0.1297, 0.8357, 0.5906], ["B", 0.8336, 0.0076, 0.589], ["O", 0.3366, 0.2185, 0.5887], ["O", 0.5263, 0.4889, 0.9642], ["B", 0.0022, 0.194, 0.6832], ["O", 0.1723, 0.5251, 0.925], ["O", 0.2982, 0.6341, 0.5888], ["B", 0.6591, 0.8188, 0.6738], ["Ba", 0.8788, 0.6734, 0.6809], ["O", 0.8811, 0.0205, 0.8948], ["O", 0.3521, 0.9838, 0.8821], ["O", 0.3698, 0.4515, 0.7361], ["O", 0.2976, 0.6355, 0.9644], ["O", 0.359, 0.4217, 0.887], ["O", 0.6233, 0.8066, 0.7014], ["O", 0.2003, 0.6884, 0.6775], ["B", 0.1574, 0.6993, 0.7783], ["O", 0.9581, 0.0047, 0.5885], ["O", 0.4572, 0.9806, 0.9643], ["O", 0.722, 0.1677, 0.7445], ["O", 0.4117, 0.3342, 0.6288], ["Ba", 0.8996, 0.0902, 0.7597], ["O", 0.1852, 0.3044, 0.9649], ["B", 0.1729, 0.5527, 0.9511], ["Ba", 0.9101, 0.3257, 0.6286], ["Ba", 0.1882, 0.5438, 0.8708], ["Ba", 0.0019, 0.89, 0.9244], ["O", 0.3294, 0.6495, 0.8257], ["O", 0.875, 0.6778, 0.589], ["Ba", 0.3547, 0.8157, 0.6301], ["B", 0.2829, 0.8871, 0.9001], ["O", 0.4506, 0.7518, 0.8797], ["O", 0.2967, 0.1631, 0.9653], ["O", 0.5926, 0.1359, 0.784], ["B", 0.6912, 0.7726, 0.722], ["Ba", 0.4779, 0.6411, 0.93], ["Ba", 0.3415, 0.9334, 0.8316], ["O", 0.7842, 0.115, 0.9642], ["O", 0.0458, 0.5037, 0.589], ["O", 0.7242, 0.3676, 0.7644], ["O", 0.9703, 0.4828, 0.6717], ["O", 0.834, 0.6913, 0.8017], ["O", 0.6612, 0.8587, 0.9646], ["O", 0.9191, 0.9494, 0.8042], ["O", 0.7181, 0.667, 0.7188], ["O", 0.6439, 0.7826, 0.8492], ["O", 0.3447, 0.9026, 0.925], ["B", 0.0482, 0.7242, 0.8755], ["O", 0.6493, 0.3549, 0.9625], ["B", 0.3291, 0.9046, 0.9522], ["Ba", 0.6589, 0.5552, 0.8728], ["O", 0.0477, 0.5817, 0.7778], ["B", 0.1811, 0.695, 0.706], ["B", 0.8772, 0.8201, 0.8033], ["O", 0.5023, 0.4705, 0.5895], ["B", 0.4709, 0.3019, 0.8219], ["O", 0.5049, 0.0256, 0.5887], ["B", 0.1808, 0.1769, 0.9638], ["B", 0.5882, 0.151, 0.6008], ["B", 0.5147, 0.3817, 0.6493], ["B", 0.7652, 0.9254, 0.9078], ["O", 0.5513, 0.2843, 0.6571], ["O", 0.1642, 0.5373, 0.6424], ["O", 0.6049, 0.0253, 0.8239], ["B", 0.6824, 0.2289, 0.7634], ["O", 0.2796, 0.6861, 0.7206], ["O", 0.1304, 0.3553, 0.7563], ["Ba", 0.9838, 0.2409, 0.9269], ["O", 0.7064, 0.8393, 0.7455], ["Ba", 0.5587, 0.1653, 0.9169], ["Ba", 0.3805, 0.5688, 0.6856], ["Ba", 0.1514, 0.0667, 0.6284], ["B", 0.2841, 0.3039, 0.8979], ["B", 0.498, 0.1559, 0.6441], ["O", 0.5746, 0.424, 0.8187], ["O", 0.8353, 0.133, 0.5879], ["B", 0.9981, 0.7631, 0.6031], ["O", 0.8211, 0.3083, 0.9023], ["O", 0.172, 0.3809, 0.5898], ["B", 0.6706, 0.1127, 0.8036], ["O", 0.7325, 0.3707, 0.8649], ["O", 0.3675, 0.0517, 0.6454], ["O", 0.6021, 0.4396, 0.9235], ["O", 0.7863, 0.8443, 0.6662], ["O", 0.0653, 0.6928, 0.7147], ["B", 0.2512, 0.4061, 0.7466], ["Ba", 0.692, 0.7, 0.6226], ["B", 0.1739, 0.5067, 0.5912], ["O", 0.0454, 0.0576, 0.9643], ["O", 0.7182, 0.7878, 0.9083], ["O", 0.5488, 0.7849, 0.6569], ["B", 0.3974, 0.6586, 0.8051]]}, "definitions": "The barrier for holes is the channel's valence edge less the insulator's, and that for electrons is the insulator's conduction edge less the channel's. By our own rule, the glass's valence edge passes over one filled level for every 20 anions, which in oxides usually puts it 0.2 to 0.7 eV under the highest, and with nitrogen can put it further. Its conduction edge passes over up to as many empty levels that are spread over fewer than ten atoms.", "run_times": ["r²SCAN and HSE06 on the channel's crystal (4 atoms): 11 s on 16 vCPUs (Intel Xeon).", "melt, quench and vibrations of the glass with PET-MAD, 6 runs (115 atoms): 2,493 to 4,988 s each on 4 vCPUs (AMD EPYC).", "r²SCAN relaxation of the glass in the DFT code, 6 runs (115 atoms): 607 to 1,363 s each on 16 vCPUs (Intel Xeon).", "levels of the glass in the DFT code, once with HSE06 and twice with dielectric-dependent PBE0, 6 runs (115 atoms): 420 to 1,497 s each on 16 vCPUs (Intel Xeon).", "melt and quench of the insulator on the channel with PET-MAD, 10 runs (292 atoms): 1,234 to 1,642 s each on 16 vCPUs (AMD EPYC).", "r²SCAN relaxation of the stack in the DFT code, 10 runs (382 atoms): 577 to 1,642 s each on 16 vCPUs (Intel Xeon)."]}